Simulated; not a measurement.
{"formula": "Ti6IrSn", "space_group": "Pm-3", "property": "Bader charges", "method": {"name": "r²SCAN, with Bader's analysis of the density", "program": "our DFT code", "known_error": "In our tests on over 100 crystals, our DFT code's and VASP's mean charges of an element differed by 0.01 e in the median, and by about 0.3 e at most, in perchlorates, where our DFT code's match a calculation with all the electrons."}, "notes": ["A Bader charge is not an oxidation state: in a salt it's usually smaller, and in an alloy it also counts how the atoms share the space.", "Our own script averages the atoms' charges, and gives any maximum of the density on a bond between two like atoms of a non-metal or metalloid to those atoms.", "Electrons between the atoms, as in an electride, count as an atom's unless the density has a maximum there.", "The values leave out spin–orbit coupling."], "caution": "The crystal's structure or ground state is in some doubt; see the notes after the results.", "structure": {"cell": {"a": 5.106}, "sites": [["Ti", "6f", 0.2367, 0, 0.5], ["Ir", "1a", 0, 0, 0], ["Sn", "1b", 0.5, 0.5, 0.5]], "relaxed_in": "r²SCAN", "starting_structure": "a calculated one from the Open Quantum Materials Database"}, "values": {"mean_charges_e": {"Ti": 0.79, "Ir": -3.02, "Sn": -1.72}, "mean_basin_volumes_Å3": {"Ti": 12.8, "Ir": 29.3, "Sn": 27.0}}, "ground_state": {"method": "r²SCAN", "program": "our DFT code", "energy_above_hull_meV_per_atom": 36, "magnetic_order": "antiferromagnetic", "kind_of_order_is_decided_in_this_method": false}, "notes_on_the_results": {"notes": ["The remaining notes are on the crystal's structure and ground state.", "The magnetic order is undecided, since the lowest states are too close to rank with confidence. DFT often gives a metal weak moments that the real one lacks, so this one's may not be real."]}, "run_times": {"this_property": ["Our DFT code, r²SCAN single point with Bader charges (16 atoms, 7×7×7 k-mesh, spin-polarised): 46 s on 16 vCPUs (AMD EPYC)."]}}